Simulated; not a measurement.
{"formula": "BaSr2MgBr8", "space_group": "P2/m", "property": "refractive index and optical absorption", "method": {"name": "r²SCAN+rVV10 by independent particles, moved to HSE06's gap, without excitons, local fields, phonons or spin–orbit coupling", "program": "dft", "known_error": "In our tests on 54 crystals with direct gaps over 1.2 eV, it missed the refractive index measured below the gap by 3% on average, while Abbe numbers were about a quarter too high, and absorption near the edge was often only half the measured."}, "notes": ["The onsets rest on HSE06's gap, which is too narrow in such halides, and leave out excitons, which lower a real edge and so take back part of that error. In our tests on five, that gap lay from 1.5 eV under the measured edge of absorption to 0.3 above it.", "The remaining notes are on the crystal's structure and ground state.", "The gap of a halide in r²SCAN+rVV10 is typically 25 to 35% too narrow, by our tests."], "caution": "Some of these results are doubtful; see the notes after them.", "structure": {"cell": {"a": 6.731, "b": 9.086, "c": 6.907, "beta": 90.28}, "sites": [["Ba", "1a", 0, 0, 0], ["Sr", "2l", 0.5, 0.2653, 0.5], ["Mg", "1b", 0, 0.5, 0], ["Br", "2m", 0.2563, 0, 0.6202], ["Br", "2n", 0.2315, 0.5, 0.6727], ["Br", "4o", 0.2358, 0.2878, 0.143]], "relaxed_in": "r²SCAN+rVV10", "starting_structure": "a calculated one from the Alexandria database"}, "values": {"refractive_index_at_long_wavelengths": 1.75, "electronic_permittivity": 3.08, "refractive_index_at_589_nm": 1.79, "refractive_index_at_589_nm_by_polarisation": {"at 33° from a": 1.77, "at 32° from c": 1.78, "along b": 1.8}, "birefringence_at_long_wavelengths": 0.025, "birefringence_at_589_nm": 0.027, "abbe_number": 35, "onset_of_direct_absorption_at_1_per_μm_eV": 5.31, "onset_above_band_gap_eV": 0.2, "onset_of_direct_absorption_at_10_per_μm_eV": 6.16, "direct_absorption_at_589_nm_per_μm": 0, "efficiency_of_an_ideal_solar_cell_0.5_μm_thick_by_direct_absorption_percent": 0.0}, "ground_state": {"method": "r²SCAN+rVV10", "program": "dft", "energy_above_hull_meV_per_atom": 92, "magnetic_order": "none"}, "notes_on_the_results": {"notes": ["Every transition is moved up by 0.62 eV, which makes the least direct gap 5.11 eV, as in HSE06. That is also its band gap.", "The transition across r²SCAN+rVV10's least direct gap, at Γ, is weak: its Kane energy 2|p|²/m is 0.96 eV, as a mean over polarisations. The first transition at that point whose mean Kane energy is 1 eV or more lies 0.18 eV higher.", "Some polarisation reaches 1 per μm at 5.15 eV, and at 5.59 eV all of them do, a spread of 0.44 eV. The first polarisation lies at 24° from c and the last along b, 90° apart.", "Up to 12 eV, the mean ε₂, smoothed by 0.1 eV, has a peak of 5.3 at 8.0 eV.", "Spin–orbit coupling, which is left out, narrows the band gap by 0.09 eV, and may move the onsets by as much."]}, "run_times": {"this_property": ["HSE06 single point with band energies (12 atoms, 16 k-points, bands at 5 k-points): 15 s on 16 vCPUs (Intel Xeon).", "r²SCAN+rVV10 single point with independent-particle optics (12 atoms, 36 k-points, 18-point k-mesh for the optics, 135 bands, k·p interpolation between the k-points): 2.0 min on 4 vCPUs (Intel Xeon).", "r²SCAN+rVV10 single point with independent-particle optics (12 atoms, 36 k-points, 1 k-point for the optics, 49 empty bands): 62 s on 4 vCPUs (Intel Xeon).", "Together these used 16 vCPU-minutes."]}}